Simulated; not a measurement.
{"film": "amorphous Ga₂O₃", "defect": "one H in an oxygen vacancy", "method": "Plane-wave PAW DFT in VASP 6.6.1, with the potentials In_d, Ga_d_GW, Zn, O and H, at 450 eV, in a periodic amorphous cell of about 72 metal atoms, made self-consistent at the one k-point (¼, ¼, ¼). Each run begins with a rough one in PBEsol, which in a charged cell gives a BRMIX warning, as it starts from neutral atoms. Every run is a single point at a structure that r²SCAN relaxed in our DFT code, in a cell that a learned potential had quenched. A defect's structure is a minimum from a search about one site. It needn't be the lowest there, nor its charge the stable one. The cell has one defect for about 100 O, and a uniform background cancels any charge. Its O are matched to the perfect film's by the least movement, which also names any vacant site, and a distance from the defect is from the nearest of that site and its H. r²SCAN and LAK are meta-GGAs, and HSE06 is a screened hybrid. A quadrupole coupling, as NMR sees it, is C_Q = eQV_zz/h, where V_zz is the largest principal value in size of the electric field gradient at the nucleus, with the atoms at rest and no spin. η is that tensor's asymmetry, from 0 to 1, and near 1 the sign of C_Q means little. Q is 2.85783 for ²H, −25.58 for ¹⁷O, 772 for ¹¹⁵In, 107 for ⁷¹Ga and 122 for ⁶⁷Zn, in mb (Pyykkö, Mol. Phys. 116, 1328, 2018), the last good to 8%. The cores are frozen, so their polarisation is left out. The atoms described are any H, any hydroxyl's O, the nearest metal to any H on metal and, where electrons are trapped, the nearby metal or pair of metals whose spheres gain most s electrons in r²SCAN. Beside an H, those must also match the metals that hold the electrons in our DFT code. If that leaves no O or no metal, the most changed one is added, which is that within 4 Å whose 1s level the defect moves most, up or down. In, Ga and Zn count as bonded to O within 2.65, 2.35 and 2.5 Å, and to H within 2.45, 2.2 and 2.25, and H to O within 1.3.", "film's_making": "The film is modelled by 8 cubic, periodic and stoichiometric cells of 180 atoms, with no surface and no hydrogen of their own. A learned potential cooled each from a melt, at 10 K/ps from 1,900 to 700 K, at no pressure. r²SCAN relaxed the cells to zero pressure, though a cube keeps a shear stress of about 1 GPa, and aged them: it put a vacancy (neutral, and +2) or a proton at each O, or a hydride beside each metal atom, relaxed, undid that and relaxed again, and kept any form that was over 0.04 eV lower with no O–O or metal–metal bond. A wider search can still find lower ones. A sputtered or ALD film isn't made so, and its structure may differ.", "known_errors": "Against PySCF's r²SCAN with all electrons in 11 small molecules, the gradients at In, Ga and Zn were on average 10 to 12% too small with the usual potentials, and 2 to 4% with semicore ones, which free the next s and p shells. With either they were about 4% too small at O, and 3% too large at H. In four cells of amorphous InGaZnO₄, semicore potentials raised In's by 10%, Ga's by 9% and Zn's by 4%. No value here is corrected for that. In five defects' cells with the usual potentials, a cutoff of 600 eV or four k-points moved an element's in r²SCAN by under 1% on average. No larger cell was tried, and no second code has repeated a film.", "lab_check": "Against seven measured couplings of Zn, Ga and O in crystalline oxides and hydroxides, r²SCAN's median miss was 20%, which misses our bar of 15%, LAK's 20% and HSE06's 18%. r²SCAN's were 20 to 26% too small at three Ga, 43% at the one Zn, and up to 17% too large at three O. With semicore potentials, which we tried afterwards, its median miss was 18%. We found none at In or H, or in a film.", "series": "Quadrupole couplings: single H atoms in oxygen vacancies in amorphous Ga₂O₃", "cell": {"name": "cell 5, site 136, from a later search", "atoms_with_no_defect": "Ga72 O108", "side_Å": 12.87, "film's_density_g/cm³": 5.26}, "charge": "−1", "hydrogen_is": "H on metal", "metals_about_the_vacant_site_in_the_perfect_film": "Ga3", "atoms_within_4_Å_of_the_defect_or_described_below,_by_their_numbers_in_this_cell,_xyz_in_Å": "the vacant site: -0.54 -0.63 -2.88; H 179: 0.00 0.00 0.00; Ga 36: 0.72 -1.42 -3.06; Ga 15: 0.72 -0.83 1.08; Ga 60: 0.13 1.04 -3.07; Ga 58: -2.57 -1.62 -3.28; O 103: 1.08 1.53 -1.40; Ga 33: 2.41 0.31 -1.00; O 156: -2.94 -0.54 -1.79; O 170: -1.51 1.85 -2.71; O 161: 2.58 -0.55 0.65; O 177: 0.03 -2.54 0.99; O 150: -1.50 -2.66 -4.47; O 172: 0.45 -3.27 -2.71; O 74: -0.70 1.02 -5.17; O 155: 0.49 -0.24 2.81; O 149: -2.16 1.89 0.01; O 100: 1.59 -1.40 -4.78; O 134: -2.64 -1.20 0.96; O 144: 2.38 -1.16 -2.15; Ga 45: -2.80 1.23 -1.53; O 84: -3.29 -0.74 -4.75; O 122: 1.68 1.63 -4.06; Ga 46: -0.30 1.43 3.12; Ga 16: -2.02 0.03 -5.94; O 104: -3.11 -2.93 -2.10; Ga 35: -1.64 -2.64 1.76; Ga 26: 2.43 0.20 -4.94; Ga 55: -0.43 -4.16 -4.09; O 73: 2.88 2.35 0.40; O 174: -2.14 1.31 2.79; Ga 5: 1.70 3.30 -0.78; Ga 7: -1.40 3.60 -0.07; O 110: 0.87 2.71 2.78", "about_this_form": ["Its H is bonded as at charge +1, and metals nearby trap the two further electrons. Except in Ga-rich films with no In, such forms nearly always lie over their site's form at +1 in HSE06, even with the Fermi level at the conduction edge."], "nuclei": [{"nucleus": "²H of atom 179", "is": "an H on metal", "neighbours_(and_how_many_O_each_metal_has)": "Ga at 1.54 Å (3 O); nearest O at 2.34 and 2.72 Å", "C_Q_MHz": {"r²SCAN": 0.078, "LAK": 0.081, "HSE06": 0.078}, "η": {"r²SCAN": 0.05, "LAK": 0.05, "HSE06": 0.05}}, {"nucleus": "¹⁷O of atom 161", "is": "the most changed O within 4 Å", "neighbours_(and_how_many_O_each_metal_has)": "Ga at 1.87 Å (4 O), Ga at 1.93 Å (6 O), Ga at 1.94 Å (3 O)", "from_the_defect_Å": 2.72, "in_the_perfect_film": "Ga at 1.86 Å (4 O), Ga at 1.89 Å (4 O), Ga at 2.01 Å (6 O)", "moved_from_there_Å": 0.03, "in_the_perfect_film_in_r²SCAN": {"C_Q_MHz": 6.97, "η": 0.16}, "C_Q_MHz": {"r²SCAN": 6.41, "LAK": 6.07, "HSE06": 6.59}, "η": {"r²SCAN": 0.28, "LAK": 0.27, "HSE06": 0.29}}, {"nucleus": "⁷¹Ga of atom 15", "is": "the nearest metal to an H on metal", "neighbours": "O at 1.84, 1.84 and 1.94 Å; H at 1.54 Å; nearest metal Ga at 2.92 Å", "from_the_defect_Å": 1.54, "in_the_perfect_film": "O at 1.76, 1.82, 1.86 and 2.14 Å; nearest metal Ga at 2.94 Å", "moved_from_there_Å": 0.74, "in_the_perfect_film_in_r²SCAN": {"C_Q_MHz": 39.5, "η": 0.65}, "C_Q_MHz": {"r²SCAN": -24.8, "LAK": -24.6, "HSE06": -25.3}, "η": {"r²SCAN": 0.71, "LAK": 0.72, "HSE06": 0.71}}, {"nucleus": "⁷¹Ga of atom 36", "is": "a metal with a share of the trapped electrons", "neighbours": "O at 1.91, 1.91 and 1.92 Å; nearest metal Ga at 2.53 Å", "from_the_defect_Å": 1.49, "in_the_perfect_film": "O at 1.83, 1.84, 1.86 and 1.88 Å; nearest metal Ga at 3.00 Å", "moved_from_there_Å": 0.42, "s_electrons_gained_in_r²SCAN": 0.12, "in_the_perfect_film_in_r²SCAN": {"C_Q_MHz": 11.8, "η": 0.26}, "C_Q_MHz": {"r²SCAN": -24.2, "LAK": -25.7, "HSE06": -25.1}, "η": {"r²SCAN": 0.2, "LAK": 0.19, "HSE06": 0.2}}, {"nucleus": "⁷¹Ga of atom 60", "is": "a metal with a share of the trapped electrons", "neighbours": "O at 1.86, 1.94, 1.98 and 2.26 Å; nearest metal Ga at 2.53 Å", "from_the_defect_Å": 1.81, "in_the_perfect_film": "O at 1.83, 1.91, 1.92, 2.03 and 2.16 Å; nearest metal Ga at 3.13 Å", "moved_from_there_Å": 0.22, "s_electrons_gained_in_r²SCAN": 0.08, "in_the_perfect_film_in_r²SCAN": {"C_Q_MHz": -20.8, "η": 0.12}, "C_Q_MHz": {"r²SCAN": -12.7, "LAK": 13.1, "HSE06": -12.9}, "η": {"r²SCAN": 0.94, "LAK": 0.92, "HSE06": 0.98}}], "other_atoms_within_4_Å": {"columns": "the atom (and its neighbours), its distance from the defect in Å, C_Q in MHz in the perfect film in r²SCAN, the same here in r²SCAN, LAK and HSE06, and η here in r²SCAN", "rows": ["Ga 58 (4 O, was 5 O) 2.30 -8.1 39.6 40.0 40.8 0.31", "O 103 (Ga3) 2.34 5.69 6.36 6.07 6.48 0.09", "Ga 33 (4 O) 2.63 -16.1 -17.9 -18.1 -18.5 0.83", "O 156 (Ga3) 2.64 4.83 5.35 4.93 5.56 0.46", "O 170 (Ga3) 2.67 6.39 6.60 6.24 6.76 0.39", "O 177 (Ga3, was Ga2) 2.72 5.75 4.52 4.18 4.74 0.58", "O 150 (Ga3) 2.75 6.05 6.15 5.90 6.31 0.57", "O 172 (Ga3) 2.82 5.87 5.81 5.44 6.01 0.45", "O 74 (Ga3) 2.83 6.08 6.04 5.67 6.22 0.38", "O 155 (Ga3) 2.86 5.98 5.06 4.77 5.21 0.37", "O 149 (Ga3) 2.87 4.09 4.24 3.97 4.37 0.54", "O 100 (Ga3) 2.96 6.02 5.93 5.57 6.09 0.26", "O 134 (Ga3) 3.06 -5.70 -4.88 -4.64 -5.00 0.87", "O 144 (Ga3) 3.06 5.33 4.99 4.66 5.17 0.38", "Ga 45 (4 O) 3.23 -22.3 -18.5 -18.5 -19.0 0.17", "O 84 (Ga3) 3.32 5.53 5.35 5.05 5.48 0.05", "O 122 (Ga3) 3.38 6.26 5.71 5.41 5.86 0.27", "Ga 46 (4 O) 3.45 -24.6 -23.6 -23.6 -24.8 0.46", "Ga 16 (4 O) 3.46 14.9 19.7 19.7 20.2 0.65", "O 104 (Ga3) 3.54 6.15 5.56 5.23 5.71 0.23", "Ga 35 (5 O) 3.57 -8.4 -10.5 -10.6 -10.9 0.81", "Ga 26 (4 O) 3.71 10.1 -11.4 -11.5 -11.9 0.54", "Ga 55 (4 O) 3.73 -28.0 -22.5 -22.7 -23.5 0.27", "O 73 (Ga3) 3.74 5.13 5.09 4.86 5.21 0.42", "O 174 (Ga3) 3.75 5.43 5.22 4.87 5.40 0.52", "Ga 5 (5 O, was 4 O) 3.79 21.9 16.3 16.5 16.7 0.86", "Ga 7 (4 O) 3.86 26.0 26.3 26.2 26.8 0.02", "O 110 (Ga2) 3.98 -6.25 -6.64 -6.24 -6.86 0.34"]}, "run_times": ["r²SCAN ground state, with core levels and field gradients, in VASP, 2 runs (180 atoms): 426 to 764 s each on 16 vCPUs (AMD EPYC, Intel Xeon).", "LAK ground state, with core levels and field gradients, in VASP (180 atoms): 616 s on 16 vCPUs (Intel Xeon).", "HSE06 ground state, with core levels and field gradients, in VASP (180 atoms): 2,689 s on 16 vCPUs (AMD EPYC)."]}